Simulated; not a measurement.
{"formula": "Ta7Ir", "space_group": "Pm-3", "property": "optical response and colour of a metal", "method": {"name": "r²SCAN", "program": "dft", "known_error": "In our tests on 21 metals, its reflectance near 633 nm missed the measured one by 4 percentage points in the median, but by 19 to 28 in copper, TiN and AuAl₂, and in an earlier test by 38 in VN."}, "notes": ["The spectrum is that of independent particles, without local fields or spin–orbit coupling. The free electrons' damping isn't calculated, but taken as 0.1 eV. The transitions between bands are smeared by 0.1 eV, and their lifetimes, which would smooth peaks and dips, are left out.", "A reflectance is a flat surface's at normal incidence, and the colour is that of its mirror reflection in daylight. They and ε are means over polarisations. The film is free-standing and has that mean ε, and the sunlight is AM1.5G. The sphere is far smaller than the wavelength, and a value for a range is a mean over photon energy.", "The lowest plasmon is taken as the first energy at which ε₁ rises through zero with an ε₂ under 2, or under 5 if that zero is sharp. The strongest peak of energy loss can lie far higher. Over 8 eV ε₁ often grazes zero, so the plasmon can be many eV wide, and another zero could have counted. Its energy hasn't been tested against measurement."], "values": {"unscreened_plasma_energy_of_free_electrons_eV": 3.85, "lowest_plasmon_eV": 22.84, "interband_onset_eV": null, "reflectance_percent": {"450 nm": 61, "550 nm": 60, "633 nm": 59, "650 nm": 60}, "permittivity_at_633_nm": {"ε1": 1.5, "ε2": 30}, "interband_ε2": {"0.5 eV": 96, "0.75 eV": 65, "1 eV": 45, "1.25 eV": 37, "1.5 eV": 33, "2 eV": 30, "3 eV": 19, "5 eV": 9.2}, "colour_CIELAB": {"L*": 82, "a*": 0, "b*": -1, "C*": 1}, "sunlight_absorbed_by_an_opaque_piece_percent": 37, "daylight_through_a_10_nm_film_percent": 14, "absorption_of_a_small_sphere_in_water_um2_per_um3": {"400 to 700 nm": 11, "700 to 1350 nm": 3.9}, "mean_interband_ε2_from_800_to_2500_nm": 52}, "structure": {"cell": {"a": 5.206}, "sites": [["Ta", "1a", 0, 0, 0], ["Ta", "6f", 0.2525, 0, 0.5], ["Ir", "1b", 0.5, 0.5, 0.5]], "relaxed_in": "r²SCAN", "starting_structure": "a guess, made by putting other elements into another crystal's structure, and relaxing or resizing it with learned potentials"}, "ground_state": {"method": "r²SCAN", "program": "dft", "energy_above_hull_meV_per_atom": 11, "magnetic_order": "none"}, "notes_on_the_results": {"notes": ["The mean ε₁ first rises through zero at 1.36 eV, but with an ε₂ of 33 that is too damped to count as a plasmon. The lowest zero that is sharp, or has little loss, is the plasmon at 22.84 eV.", "The mean ε₂ of the transitions between bands is already over 1 at 0.3 eV, the lowest energy that is looked at, so no onset is given. A clear window, in which it stays under 1 just above the plasmon, is looked for only where the plasmon lies under 5 eV.", "The absorption of a small sphere of it in water has no strong, clear peak between 0.5 and 5 eV, but rises to 55 μm² per μm³ by 5 eV. The sphere's plasmon needs ε₁ near −3.5 and a small ε₂."]}, "run_times": {"this_property": ["r²SCAN single point with independent-particle optics (8 atoms, 432 k-points, 82 empty bands): 3.8 min on 4 vCPUs (AMD EPYC)."]}}